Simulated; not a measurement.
{"conductor": "CoSi2 (fluorite)", "boundary": "Σ15 (5-12)[11-2] symmetric tilt boundary", "disorientation_deg": 48.2, "series": ["The resistance of grain boundaries in CoSi2 (fluorite): symmetric tilt about [11-2]", "The resistance of the Σ15 (5-12)[11-2] symmetric tilt boundary in cubic conductors"], "method": "Landauer transmission at zero bias between two semi-infinite perfect crystals, from plane-wave PAW DFT in our DFT code, in r²SCAN, PBEsol and LAK (the meta-GGA of Lebeda, Aschebrock and Kümmel), all on one structure. The junction's potential comes from a slab of 297 atoms, with about 15 Å or more of each crystal, k-points that span 57 Å or more, Fermi–Dirac occupations at 300 K and no search for lower electronic states. Each crystal's potential comes from a bulk run of its own. The plane waves fade out smoothly around 510 eV in r²SCAN, 390 eV in PBEsol and 570 eV in LAK. The conductance per area, G, is averaged over the electrons' energies at 300 K, with the atoms at rest, and is summed over 289 inequivalent k-points in r²SCAN, which the program refined. With G₁ and G₂ the perfect crystals' ballistic conductances, the specific resistance is 1/G − (1/G₁ + 1/G₂)/2, a formula that takes the arriving electrons' directions to be randomised. 1 fΩ m² is 10⁻¹⁵ Ω m². In r²SCAN, PBEsol and LAK we left out the program's second self-consistent run, at 300 K and on refined k-points.", "structure_found_by": "The clean boundary is flat, ordered and at 0 K. 1,723 trials on interatomic potentials, ranked by the learned potential PET-MAD, proposed its forms, at the crystal's own composition. r²SCAN relaxed the best in a periodic bicrystal, whose boundaries are about 12 Å apart, and this is the lowest that ended soundly, or the simplest that ties with it. It was then set between two perfect crystals at r²SCAN's lattice, which were held at the offset of that bicrystal's grains, and r²SCAN relaxed the 18 Å between them again, in a slab with about 7 Å or more of each.", "tests": "On 15 ordered grain boundaries in 11 conductors, 25 Å of each crystal in the slab changed the resistance by at most 0.5%. Relaxing a region about 10 Å thicker around each of those boundaries changed its resistance by at most 2%. As a second code, SIESTA with TBtrans repeated 200 of our smaller ordered boundaries in PBEsol, on the same structures and by the same formula. Of those, 95 had a guest, and 183 were drawn at random. It gave no result on 2 more. Our DFT code's whole resistance differed from SIESTA's by a median 1.3%, and by at most 20%.", "lab_check": "We found no usable measurement of the resistance of a boundary or fault in such a compound. On elemental metals' clean boundaries this method missed its lab check, as in earlier studies, since real polycrystals resisted up to several times as much.", "doubts": ["Some of these results are doubtful; see the notes after them."], "results": {"r²SCAN": {"specific_resistance_fOhm_m2": 1.84, "conductance_per_fOhm_m2": 0.3239, "perfect_crystal's_ballistic_conductance_per_fOhm_m2": 0.8, "percent_of_channels_reflected": 59.5, "program's_estimate_of_the_k_sum's_error_in_the_conductance_percent": 0.6}, "PBEsol": {"specific_resistance_fOhm_m2": 1.76, "conductance_per_fOhm_m2": 0.3338, "perfect_crystal's_ballistic_conductance_per_fOhm_m2": 0.81, "percent_of_channels_reflected": 58.8, "program's_estimate_of_the_k_sum's_error_in_the_conductance_percent": 0.7}, "LAK": {"specific_resistance_fOhm_m2": 1.93, "conductance_per_fOhm_m2": 0.3137, "perfect_crystal's_ballistic_conductance_per_fOhm_m2": 0.793, "percent_of_channels_reflected": 60.4, "program's_estimate_of_the_k_sum's_error_in_the_conductance_percent": 0.6}}, "range_across_methods_as_percent_of_their_mean": 9.0, "resistivity_that_one_such_boundary_across_a_line_every_10_nm_would_add_uOhm_cm": {"r²SCAN": 18.4, "PBEsol": 17.6, "LAK": 19.3}, "copper_calculated_likewise": {"boundary": "Σ5 (210)[001] symmetric tilt boundary", "specific_resistance_fOhm_m2": {"r²SCAN": 0.142, "PBEsol": 0.14, "LAK": 0.146}, "this_boundary's_over_that": {"r²SCAN": 13, "PBEsol": 13, "LAK": 13}}, "the_boundary": {"about": "In r²SCAN, for the clean boundary in the periodic bicrystal. A bond joins unlike atoms within 2.88 Å. An atom is disturbed if its neighbours lie, as a root mean square, over a tenth of the shortest bond from their places in either grain.", "lattice_constants_A": [5.316, 5.316, 5.316], "energy_J_m2": 1.433, "excess_volume_A3_per_A2": 0.24, "repeat's_area_A2": 77.4, "the_boundary's_plane_is": "no mirror or glide plane", "disturbed_atoms_per_nm2": 49.1, "net_bonds_missing_per_nm2": 5.2, "shortest_distances_A": {"bicrystal": {"Co–Co": 2.6, "Co–Si": 2.13, "Si–Si": 2.26}, "bulk": {"Co–Co": 3.76, "Co–Si": 2.3, "Si–Si": 2.66}}}, "its_electrons": {"method": "r²SCAN", "percent_reflected_at_0.15_eV_below_the_Fermi_level_at_it_and_0.15_eV_above": [58, 59, 62]}, "structure": {"repeat_in_the_plane_A": [[6.5102, 0.0, 0.0], [0.0, 11.8859, 0.0]], "lower_crystal": {"fills_the_heights_below_A": 3.161, "vectors_A": [[-6.5102, 0.0, 0.0], [0.0, -11.8859, 0.0], [-1.085, 3.5658, 0.4852]], "atoms_A": [["Co", 0.099, 3.623, 1.948], ["Si", 0.099, 5.406, 3.403], ["Si", 0.099, 8.972, 6.315]]}, "atoms_between_A": [["Si", 0.099, 11.361, 3.413], ["Si", 0.098, 5.404, 3.414], ["Co", 3.355, 2.436, 3.4], ["Si", 5.52, 3.043, 3.891], ["Si", 5.529, 8.971, 3.887], ["Co", 2.266, 5.997, 3.887], ["Si", 4.436, 6.585, 4.372], ["Si", 4.451, 0.663, 4.358], ["Co", 1.19, 9.57, 4.372], ["Si", 3.362, 10.151, 4.857], ["Si", 3.355, 4.219, 4.857], ["Co", 0.101, 1.276, 4.87], ["Si", 2.273, 1.855, 5.344], ["Si", 2.264, 7.776, 5.346], ["Co", 5.518, 4.813, 5.365], ["Si", 1.18, 5.406, 5.828], ["Si", 1.214, 11.372, 5.793], ["Co", 4.446, 8.354, 5.832], ["Si", 0.107, 8.957, 6.302], ["Co", 3.378, 0.072, 6.297], ["Si", 0.096, 3.043, 6.361], ["Co", 2.281, 3.641, 6.802], ["Si", 5.529, 0.697, 6.802], ["Si", 5.5, 6.569, 6.843], ["Si", 4.449, 10.163, 7.25], ["Co", 1.18, 7.163, 7.305], ["Si", 4.452, 4.229, 7.329], ["Co", 0.125, 10.786, 7.701], ["Si", 3.386, 1.862, 7.733], ["Si", 3.355, 7.74, 7.753], ["Si", 2.305, 11.37, 8.242], ["Si", 2.257, 5.379, 8.313], ["Co", 5.533, 2.453, 8.356], ["Si", 1.178, 8.998, 8.683], ["Si", 1.2, 3.068, 8.743], ["Co", 4.424, 5.978, 8.865], ["Si", 0.108, 0.628, 9.174], ["Co", 3.347, 9.534, 9.184], ["Si", 0.079, 6.597, 9.192], ["Si", 5.499, 10.156, 9.57], ["Co", 2.363, 1.324, 9.69], ["Si", 5.495, 4.189, 9.871], ["Si", 4.423, 7.805, 10.202], ["Si", 4.495, 1.808, 10.275], ["Co", 1.155, 4.771, 10.315], ["Co", 0.092, 8.507, 10.668], ["Si", 3.382, 11.304, 10.682], ["Si", 3.393, 5.38, 10.814], ["Si", 2.375, 8.914, 11.149], ["Co", 5.609, 11.755, 11.176], ["Si", 2.352, 3.046, 11.213], ["Si", 1.285, 6.701, 11.339], ["Si", 1.223, 0.698, 11.371], ["Co", 4.474, 3.636, 12.028], ["Si", 0.142, 4.343, 12.375], ["Co", 1.897, 10.694, 12.418], ["Si", 5.518, 7.66, 12.419], ["Co", 3.3, 7.091, 12.518], ["Si", 5.547, 1.718, 12.536], ["Si", 6.299, 10.032, 12.894], ["Si", 1.171, 6.59, 13.588], ["Si", 0.951, 0.45, 13.633], ["Si", 2.215, 2.917, 13.671], ["Co", 5.327, 5.798, 13.77], ["Si", 2.095, 8.908, 13.831], ["Co", 5.292, 11.844, 13.878], ["Si", 3.187, 5.245, 14.177], ["Si", 3.148, 11.216, 14.308], ["Co", 6.389, 8.217, 14.396], ["Co", 1.015, 4.636, 14.599], ["Si", 4.175, 7.726, 14.756], ["Si", 4.244, 1.711, 14.816], ["Co", 2.106, 1.229, 15.276], ["Si", 5.408, 4.081, 15.325], ["Si", 5.317, 10.051, 15.335], ["Co", 3.133, 9.458, 15.771], ["Si", 6.404, 0.538, 15.853], ["Si", 6.455, 6.458, 15.857], ["Co", 4.252, 5.863, 16.137], ["Si", 1.012, 2.959, 16.258], ["Si", 0.988, 8.873, 16.309], ["Co", 5.329, 2.357, 16.693], ["Si", 2.084, 5.275, 16.684], ["Si", 2.092, 11.279, 16.743], ["Si", 3.175, 7.651, 17.214], ["Si", 3.172, 1.734, 17.258], ["Co", 6.435, 10.661, 17.253], ["Si", 4.25, 10.039, 17.716], ["Si", 4.243, 4.134, 17.713], ["Co", 1.017, 7.046, 17.721], ["Si", 5.327, 0.561, 18.204], ["Si", 5.319, 6.472, 18.169], ["Co", 2.081, 3.534, 18.188], ["Si", 6.416, 2.924, 18.67], ["Si", 6.426, 8.847, 18.683], ["Co", 3.171, 11.836, 18.689], ["Si", 1.002, 11.245, 19.193], ["Si", 0.991, 5.288, 19.182], ["Co", 4.252, 8.244, 19.154], ["Si", 2.082, 7.668, 19.665], ["Si", 2.076, 1.739, 19.65], ["Co", 5.328, 4.708, 19.637], ["Si", 3.16, 4.105, 20.144], ["Si", 3.165, 10.04, 20.132], ["Co", 6.414, 1.15, 20.13], ["Si", 4.251, 0.542, 20.633], ["Si", 4.242, 6.477, 20.628], ["Co", 0.992, 9.449, 20.623], ["Si", 5.331, 8.858, 21.101], ["Si", 5.323, 2.928, 21.104], ["Co", 2.073, 5.884, 21.114]], "upper_crystal": {"fills_the_heights_above_A": 21.352, "vectors_A": [[6.5102, 0.0, 0.0], [0.0, 11.8859, 0.0], [1.085, -3.5658, 0.4852]], "atoms_A": [["Co", 6.412, 8.263, 14.316], ["Si", 6.412, 6.48, 15.772], ["Si", 6.412, 2.914, 18.683]]}}, "notes_on_the_results": {"doubts": ["Few or none of the search's random starts led straight to this form, so a lower one may well exist."]}, "run_times": ["r²SCAN relaxation between two leads, in our DFT code (195 atoms): 196 s on 32 vCPUs (AMD EPYC).", "r²SCAN transmission in our DFT code (297 atoms): 287 s on one H100.", "PBEsol transmission in our DFT code (297 atoms): 224 s on one H100.", "LAK transmission in our DFT code (297 atoms): 323 s on one H100."]}